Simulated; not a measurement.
{"formula": "Zr2TiNi3PdAs4", "space_group": "Pm", "property": "electric field gradients and quadrupole couplings", "method": {"name": "r²SCAN", "program": "our DFT code", "known_error": "In our tests on 74 crystals, 83 quadrupole couplings of various elements lay typically 10% from the measured ones, and within 25% four times in five, though small ones can be far off."}, "notes": ["The gradients are for atoms at rest. Vzz is the tensor's principal value of largest size. A coupling is the size of eQVzz/h, for the isotope's tabulated quadrupole moment Q (Stone, IAEA, INDC(NDS)-0833, 2021). A site's number counts its element's sites in the structure's order."], "caution": "Some of these results are doubtful; see the notes after them.", "values": {"sites": {"Zr1": {"Vzz_1e21_V_per_m2": -3.44, "asymmetry": 0.18, "isotope": "91Zr", "quadrupole_coupling_size_MHz": 14.7, "highest_NQR_line_MHz": 4.37}, "Zr2": {"Vzz_1e21_V_per_m2": 5.34, "asymmetry": 0.98, "isotope": "91Zr", "quadrupole_coupling_size_MHz": 22.7, "highest_NQR_line_MHz": 6.03}, "Ti": {"Vzz_1e21_V_per_m2": -1.12, "asymmetry": 0.91, "isotope": "49Ti", "quadrupole_coupling_size_MHz": 6.7, "highest_NQR_line_MHz": 1.31}, "Ni1": {"Vzz_1e21_V_per_m2": -1.08, "asymmetry": 0.71, "isotope": "61Ni", "quadrupole_coupling_size_MHz": 4.23, "highest_NQR_line_MHz": 2.29}, "Ni2": {"Vzz_1e21_V_per_m2": 3.96, "asymmetry": 0.45, "isotope": "61Ni", "quadrupole_coupling_size_MHz": 15.5, "highest_NQR_line_MHz": 8.02}, "Ni3": {"Vzz_1e21_V_per_m2": 1.13, "asymmetry": 0.41, "isotope": "61Ni", "quadrupole_coupling_size_MHz": 4.45, "highest_NQR_line_MHz": 2.28}, "Pd": {"Vzz_1e21_V_per_m2": null}, "As1": {"Vzz_1e21_V_per_m2": 14.7, "asymmetry": 0.68, "Vzz_axis": "at 47° to its shortest bond (to Ni)", "isotope": "75As", "quadrupole_coupling_size_MHz": 110, "highest_NQR_line_MHz": 59.3}, "As2": {"Vzz_1e21_V_per_m2": -0.98, "asymmetry": 0.59, "Vzz_axis": "along b", "isotope": "75As", "quadrupole_coupling_size_MHz": 7.37, "highest_NQR_line_MHz": 3.89}, "As3": {"Vzz_1e21_V_per_m2": 4.12, "asymmetry": 0.51, "Vzz_axis": "towards a neighbouring Ni", "isotope": "75As", "quadrupole_coupling_size_MHz": 31.0, "highest_NQR_line_MHz": 16.1}, "As4": {"Vzz_1e21_V_per_m2": 11.6, "asymmetry": 0.04, "Vzz_axis": "at 14° to its shortest bond (to Ni)", "isotope": "75As", "quadrupole_coupling_size_MHz": 86.9, "highest_NQR_line_MHz": 43.5}}}, "structure": {"cell": {"a": 6.35, "b": 3.78, "c": 7.374, "beta": 90.9}, "sites": [["Zr", "1a", 0, 0, 0], ["Zr", "1b", 0.0683, 0.5, 0.3735], ["Ti", "1a", 0.5004, 0, 0.873], ["Ni", "1a", 0.3852, 0, 0.2494], ["Ni", "1b", 0.1785, 0.5, 0.7472], ["Ni", "1b", 0.6724, 0.5, 0.1297], ["Pd", "1a", 0.9017, 0, 0.624], ["As", "1a", 0.3131, 0, 0.5706], ["As", "1a", 0.7551, 0, 0.3055], ["As", "1b", 0.3038, 0.5, 0.0595], ["As", "1b", 0.7644, 0.5, 0.814]], "relaxed_in": "r²SCAN", "starting_structure": "a calculated one from the Open Quantum Materials Database"}, "ground_state": {"method": "r²SCAN", "program": "our DFT code", "energy_above_hull_meV_per_atom": 37, "magnetic_order": "none"}, "notes_on_the_results": {"notes": ["In 10²¹ V/m², Vzz comes out as −4.05 (asymmetry 0.03) at Pd. That isn't given as a value, since it's what is left of large parts that cancel, on which our codes have disagreed.", "By Löwdin's projections, As1's p orbital along the axis of Vzz holds 1.18 electrons, and the two across it 1.32 each on average; As3's p orbital along the axis of Vzz holds 1.32 electrons, and the two across it 1.33 each on average; As4's p orbital along the axis of Vzz holds 1.23 electrons, and the two across it 1.32 each on average. These counts move charge from anions to cations, so they compare only between sites with like neighbours, and to about 0.03 electron. In our tests an imbalance of under 0.2 electron followed the gradient poorly.", "The gradient at Ni1, Ni2 and Ni3 is less sure than the known error says. In our repeats of gradients over 0.3 × 10²¹ V/m² that passed our other checks, our DFT code's and VASP's sizes differed by over a quarter at 17 of 48 sites of Ni and 12 of 44 of Ir, against 4% of all others.", "At Zr1, Zr2, Ti, Ni1, Ni2 and Ni3, a coarser mesh of k-points may change the gradient by up to a quarter, or by 0.04 × 10²¹ V/m² where it is small.", "Where the asymmetry is near 1, Vzz's sign and axis say little."]}, "run_times": {"this_property": ["Our DFT code, r²SCAN single point with electric field gradients, 2 runs (11 atoms): 26 s (480 k-points) and 53 s (1,008 k-points) on 16 vCPUs (AMD EPYC).", "Our DFT code, r²SCAN single point (11 atoms, 480 k-points): 36 s on 16 vCPUs (AMD EPYC).", "Together these used 31 vCPU-minutes."]}}